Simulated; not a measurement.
{"material": "amorphous SiO₂/largely crystalline HfO₂ with an oxide layer of 50% Ac and 50% Tl, at 3.6×10¹⁴ cations/cm²", "family": "thinner and thicker dipole layers between amorphous silica and largely crystalline hafnia", "design": {"dopant": "Ac", "codopant": "Tl", "share": 50, "cations": 4}, "added_cations_1e14_per_cm2": {"Ac": 1.81, "Tl": 1.81}, "method": "Learned potentials made this structure. NEP89 quenched the two films, and PET-MAD relaxed them, and then, with every mass set to 25 u, melted the middle of the stack at 5000 K, held it at 3200 K for 4.5 ps, cooled it to 1400 K in 9 ps and then to 100 K, and relaxed it. r²SCAN at 500 eV (PAW, Γ point, dipole correction) then relaxed it for up to 12 steps, towards 0.12 eV/Å. Atoms tagged 0 stayed where the potentials put them, and those tagged 2 moved as one body. The undoped stacks' and crystalline oxides' values were calculated beforehand in the DFT code, with the same PAW files. A threshold shift is the vacuum step of a blank, which is the same stack with a layer of HfO₂, less this stack's. The blank's layer has as many cations as this one. What HSE06 adds to the blank is taken from a blank with eight. No cell was tested for whether bonds still join the silica to the hafnia.", "check_against_measurements": "At this dose the method failed its check. With La, Al and Y, mean shifts from the blank were 0.165 V off, where predicting no shift gives 0.166, though the three came out in the measured order. From the stack with no layer, which wasn't the check's zero, they were 0.05 V off. The measured values were interpolated or scaled from other doses, and the other elements and quantities are unchecked at this one. No measured shift was compared for Ac. No measured shift was compared for Tl.", "limits": "There is no silicon channel, gate metal or fixed charge, and the layer was put at the interface by hand. The potentials have no explicit long-range electrostatics. PET-MAD's energies favour large dipoles more than r²SCAN's do, so it probably exaggerates differences between layers. The slab's free faces can set its gap. The melt's height is fixed by an assumed volume for each oxide, which the added thickness mostly repeats.", "note": "This is one small glass. Its step scatters from glass to glass by 0.6 to 1.2 V, depending on the layer, so only the mean of many is a prediction. A state's shares are as the DFT code divides it among the atoms, and another division would give other shares.", "zero_of_the_shifts": "The blank only adds HfO₂ to HfO₂, which should shift nothing, yet its vacuum step lies 0.21 ± 0.05 V from that of the stack with no layer, for an unknown cause. So the zero of these shifts is unsure by about that much, and those from the blank were mostly more negative than the measured ones.", "threshold_shift_of_all_cells_V": {"mean": -0.551, "standard_error": 0.073, "cells": 127, "mean_from_the_stack_with_no_layer": -0.332}, "r2SCAN": {"vacuum_step_hafnia_less_silica_eV": -0.555, "slab_gap_eV": 4.183, "highest_filled_state_shares": {"O": 0.95, "Si": 0.0, "Hf": 0.03, "Tl": 0.0, "Ac": 0.01}, "lowest_empty_state_shares": {"O": 0.4, "Si": 0.0, "Hf": 0.6, "Tl": 0.0, "Ac": 0.0}, "threshold_shift_V": 0.23, "largest_force_left_eV_per_angstrom": 0.115, "dopants": {"Ac": {"effective_coordination_number": 4.96, "oxygen_bond_angstrom": 2.495, "share_of_its_oxygens_on_Si": 0.5, "share_of_its_oxygens_on_Hf": 0.7}, "Tl": {"effective_coordination_number": 4.87, "oxygen_bond_angstrom": 2.769, "share_of_its_oxygens_on_Si": 0.75, "share_of_its_oxygens_on_Hf": 0.33}}, "Si_O_Si_bridges": 43, "oxygens_on_one_Si": 10, "O_O_bonds": 0}, "structure_from_the_learned_potentials": {"cell_angstrom": [10.5, 10.5, 28.0], "elements": "O Si O O O O Si O O O Si O O O Si O O Si O Si O Si O O O Si O Si Si O Si Si O O O O Si O O O O O Si O O O O O Si Si Si Si O O O O O O O O Si O O Si Si Si O O Si O Si O Hf O O O Hf Hf Hf O O O Hf Hf O O O Hf Hf O O Hf O O O O Hf O O Hf Hf Hf O O O O O O Hf O Hf O O O O O Hf O Hf Hf O Hf O Hf O O O O O O Hf O Hf O O O O O Hf Hf O O O O Tl O O O Tl O Ac Ac", "tags": "10101111011001011011101010001011110111000010000100101010010000010110110022222221112212211212111112211222112221112121212121212121221122121211121111111111", "positions_angstrom": [[7.986, 2.414, 12.977], [9.276, 6.598, 8.728], [9.746, 0.479, 12.315], [2.996, 5.014, 5.011], [8.163, 2.991, 10.445], [3.678, 9.811, 16.378], [10.075, 5.777, 11.518], [9.515, 0.725, 9.753], [1.563, 6.036, 6.742], [9.037, 6.346, 10.349], [0.101, 0.858, 10.949], [9.256, 2.443, 7.296], [2.486, 1.594, 8.736], [0.538, 5.846, 15.162], [8.118, 1.306, 7.185], [0.43, 2.441, 11.035], [4.952, 3.302, 11.674], [5.619, 5.34, 8.282], [1.441, 0.008, 10.559], [2.847, 0.39, 9.77], [9.369, 4.554, 12.318], [3.418, 9.474, 7.265], [3.13, 2.124, 13.133], [8.483, 7.932, 8.21], [7.377, 10.442, 13.722], [4.455, 5.193, 5.714], [5.246, 6.572, 5.352], [1.819, 4.564, 6.078], [8.133, 0.795, 12.636], [4.248, 5.209, 7.372], [7.094, 7.516, 16.071], [1.144, 3.615, 10.157], [4.649, 5.995, 12.185], [0.808, 5.096, 10.739], [0.328, 7.123, 8.674], [4.465, 8.146, 13.704], [0.95, 6.911, 14.012], [2.692, 3.407, 10.615], [0.644, 3.569, 8.583], [4.739, 2.2, 7.428], [10.146, 8.079, 6.3], [4.772, 8.794, 6.689], [3.947, 6.635, 13.523], [6.522, 4.073, 7.763], [7.016, 1.912, 6.151], [3.622, 9.763, 8.868], [6.17, 6.789, 7.81], [7.344, 0.611, 11.199], [5.922, 2.996, 6.672], [5.887, 7.631, 6.436], [8.055, 1.419, 9.989], [8.675, 8.676, 6.784], [3.843, 0.993, 10.901], [8.685, 10.321, 6.833], [0.818, 0.345, 16.572], [0.257, 4.085, 5.975], [2.465, 3.141, 6.6], [10.419, 6.873, 12.678], [2.119, 8.528, 7.118], [7.323, 1.287, 8.599], [10.026, 3.853, 7.429], [3.101, 0.407, 6.532], [5.366, 3.873, 5.412], [5.411, 4.819, 11.408], [0.922, 7.451, 7.181], [8.095, 3.656, 11.938], [6.925, 4.781, 11.994], [9.201, 5.213, 7.829], [3.568, 2.45, 11.628], [5.41, 5.259, 9.858], [3.167, 1.871, 7.28], [7.318, 8.254, 5.946], [9.679, 2.4, 21.459], [8.324, 9.403, 22.92], [3.074, 5.899, 22.93], [8.324, 5.899, 22.921], [9.692, 5.898, 21.453], [7.023, 4.147, 22.559], [9.692, 9.4, 21.451], [1.362, 5.628, 19.026], [7.024, 6.392, 14.906], [7.037, 8.865, 18.668], [1.777, 7.649, 22.56], [7.029, 7.65, 22.551], [4.266, 2.507, 19.317], [8.266, 0.663, 20.969], [5.874, 2.401, 22.988], [0.28, 5.547, 17.17], [8.791, 7.826, 18.704], [3.016, 4.142, 20.978], [1.74, 4.219, 17.048], [1.77, 0.651, 22.567], [6.886, 4.264, 17.498], [4.234, 9.378, 19.331], [3.666, 1.814, 16.899], [3.21, 7.665, 17.37], [5.07, 8.778, 17.606], [0.622, 2.4, 22.989], [5.545, 4.147, 21.175], [5.517, 2.586, 17.583], [2.884, 4.191, 18.8], [4.44, 5.9, 21.457], [0.296, 4.147, 21.176], [5.884, 5.905, 22.979], [2.349, 6.477, 13.298], [6.978, 2.341, 19.05], [3.028, 7.652, 20.975], [5.544, 0.654, 21.175], [4.428, 2.401, 21.466], [9.624, 2.345, 19.387], [3.295, 0.738, 18.627], [3.849, 5.94, 19.4], [5.885, 9.398, 22.981], [5.607, 3.092, 15.506], [5.555, 7.651, 21.163], [8.554, 7.519, 16.745], [7.023, 0.652, 22.558], [5.716, 0.47, 17.816], [4.439, 9.401, 21.459], [0.197, 0.735, 18.474], [3.066, 2.402, 22.948], [2.316, 7.39, 19.078], [8.267, 4.14, 20.971], [8.379, 3.882, 18.809], [0.633, 5.903, 22.984], [9.549, 9.591, 19.35], [3.073, 9.402, 22.931], [9.172, 5.88, 19.173], [0.296, 0.654, 21.176], [3.015, 0.663, 20.98], [5.785, 5.079, 16.011], [4.309, 4.362, 17.326], [1.771, 4.147, 22.566], [8.316, 2.401, 22.938], [0.51, 7.661, 17.725], [0.307, 7.65, 21.166], [5.943, 6.904, 17.131], [8.279, 7.652, 20.966], [7.542, 0.395, 18.901], [1.717, 9.063, 16.533], [9.51, 4.071, 17.184], [0.632, 9.397, 22.982], [6.388, 8.964, 15.84], [1.763, 9.755, 18.674], [9.594, 2.057, 15.478], [4.25, 5.568, 14.732], [1.156, 8.349, 14.737], [1.741, 2.009, 18.83], [7.292, 7.6, 12.578], [8.807, 0.75, 17.49], [2.978, 3.368, 15.234], [5.046, 10.326, 14.381]]}, "structure_after_r2SCAN": {"cell_angstrom": [10.5, 10.5, 28.0], "elements": "O Si O O O O Si O O O Si O O O Si O O Si O Si O Si O O O Si O Si Si O Si Si O O O O Si O O O O O Si O O O O O Si Si Si Si O O O O O O O O Si O O Si Si Si O O Si O Si O Hf O O O Hf Hf Hf O O O Hf Hf O O O Hf Hf O O Hf O O O O Hf O O Hf Hf Hf O O O O O O Hf O Hf O O O O O Hf O Hf Hf O Hf O Hf O O O O O O Hf O Hf O O O O O Hf Hf O O O O Tl O O O Tl O Ac Ac", "tags": "10101111011001011011101010001011110111000010000100101010010000010110110022222221112212211212111112211222112221112121212121212121221122121211121111111111", "positions_angstrom": [[7.998, 2.428, 12.931], [9.276, 6.598, 8.728], [9.78, 0.5, 12.284], [2.996, 5.014, 5.011], [8.198, 3.022, 10.413], [3.592, 9.933, 16.235], [10.064, 5.794, 11.487], [9.573, 0.784, 9.716], [1.563, 6.036, 6.742], [9.015, 6.324, 10.32], [0.141, 0.882, 10.936], [9.256, 2.443, 7.296], [2.486, 1.594, 8.736], [0.654, 5.931, 15.005], [8.118, 1.306, 7.185], [0.496, 2.459, 11.042], [5.018, 3.321, 11.576], [5.619, 5.34, 8.282], [1.476, 0.014, 10.569], [2.867, 0.397, 9.768], [9.416, 4.549, 12.299], [3.418, 9.474, 7.265], [3.199, 2.156, 13.055], [8.483, 7.932, 8.21], [7.398, 10.453, 13.669], [4.455, 5.193, 5.714], [5.246, 6.572, 5.352], [1.819, 4.564, 6.078], [8.167, 0.809, 12.604], [4.248, 5.209, 7.372], [7.029, 7.651, 15.894], [1.17, 3.644, 10.15], [4.654, 6.011, 12.142], [0.816, 5.124, 10.714], [0.328, 7.123, 8.674], [4.53, 8.308, 13.475], [0.96, 7.043, 13.858], [2.735, 3.456, 10.562], [0.644, 3.569, 8.583], [4.739, 2.2, 7.428], [10.146, 8.079, 6.3], [4.772, 8.794, 6.689], [3.945, 6.819, 13.383], [6.522, 4.073, 7.763], [7.016, 1.912, 6.151], [3.622, 9.763, 8.868], [6.17, 6.789, 7.81], [7.399, 0.624, 11.158], [5.922, 2.996, 6.672], [5.887, 7.631, 6.436], [8.101, 1.452, 9.966], [8.675, 8.676, 6.784], [3.899, 1.028, 10.84], [8.685, 10.321, 6.833], [0.756, 0.461, 16.406], [0.257, 4.085, 5.975], [2.465, 3.141, 6.6], [10.386, 6.94, 12.583], [2.119, 8.528, 7.118], [7.323, 1.287, 8.599], [10.026, 3.853, 7.429], [3.101, 0.407, 6.532], [5.366, 3.873, 5.412], [5.457, 4.858, 11.394], [0.922, 7.451, 7.181], [8.122, 3.683, 11.912], [6.964, 4.81, 11.976], [9.201, 5.213, 7.829], [3.629, 2.488, 11.552], [5.44, 5.303, 9.847], [3.167, 1.871, 7.28], [7.318, 8.254, 5.946], [9.598, 2.535, 21.254], [8.243, 9.539, 22.714], [2.992, 6.035, 22.724], [8.242, 6.035, 22.716], [9.61, 6.034, 21.247], [6.941, 4.282, 22.353], [9.61, 9.536, 21.245], [1.288, 5.757, 18.836], [6.95, 6.529, 14.725], [6.98, 9.003, 18.469], [1.696, 7.785, 22.354], [6.947, 7.786, 22.345], [4.193, 2.63, 19.106], [8.184, 0.799, 20.764], [5.793, 2.537, 22.782], [0.212, 5.665, 17.009], [8.728, 7.961, 18.503], [2.934, 4.278, 20.773], [1.592, 4.251, 16.932], [1.688, 0.787, 22.361], [6.761, 4.421, 17.364], [4.186, 9.535, 19.131], [3.598, 1.952, 16.66], [3.142, 7.78, 17.189], [5.017, 8.879, 17.427], [0.54, 2.535, 22.783], [5.463, 4.283, 20.969], [5.44, 2.722, 17.37], [2.813, 4.313, 18.606], [4.358, 6.036, 21.251], [0.214, 4.283, 20.971], [5.802, 6.04, 22.774], [2.354, 6.721, 13.079], [6.905, 2.467, 18.845], [2.946, 7.787, 20.77], [5.462, 0.789, 20.969], [4.346, 2.537, 21.26], [9.548, 2.487, 19.175], [3.232, 0.859, 18.387], [3.778, 6.076, 19.203], [5.803, 9.534, 22.775], [5.562, 3.253, 15.303], [5.473, 7.787, 20.957], [8.5, 7.642, 16.547], [6.941, 0.788, 22.353], [5.666, 0.608, 17.564], [4.357, 9.537, 21.253], [0.133, 0.86, 18.302], [2.984, 2.538, 22.742], [2.24, 7.516, 18.885], [8.185, 4.276, 20.765], [8.282, 4.021, 18.61], [0.551, 6.039, 22.778], [9.477, 9.729, 19.146], [2.992, 9.538, 22.725], [9.109, 6.013, 18.969], [0.214, 0.79, 20.97], [2.933, 0.799, 20.775], [5.723, 5.219, 15.825], [4.2, 4.493, 17.111], [1.689, 4.282, 22.36], [8.234, 2.537, 22.733], [0.438, 7.789, 17.539], [0.225, 7.786, 20.961], [5.912, 7.022, 16.975], [8.198, 7.788, 20.76], [7.47, 0.538, 18.683], [1.645, 9.184, 16.369], [9.373, 4.252, 16.959], [0.55, 9.533, 22.777], [6.305, 9.087, 15.698], [1.694, 9.864, 18.493], [9.605, 2.218, 15.343], [4.138, 5.807, 14.657], [1.068, 8.487, 14.571], [1.679, 2.103, 18.642], [7.138, 7.883, 12.469], [8.748, 0.899, 17.283], [2.848, 3.604, 15.057], [4.979, 10.597, 14.307]]}, "run_times": ["melt and quench of 2 cells with the learned potential PET-MAD, 64 runs (152 atoms): 2,760 to 8,044 s each on 4 vCPUs (AMD EPYC).", "r²SCAN relaxation, 127 runs (152 atoms): 263 to 1,882 s each on 16 vCPUs (AMD EPYC, Intel Xeon).", "HSE06 single point, 4 runs (152 atoms): 665 to 1,235 s each on 16 vCPUs (AMD EPYC, Intel Xeon)."]}